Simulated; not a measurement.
{"fragment": "Rh(cyclo[C(CH2)CHCHCHCH])(chd)", "formula": "RhC12H14", "abbreviations": {"chd": "1,3-cyclohexadiene, C6H8"}, "face": "Rh(100)", "about": "Part of a network of reactions for the thermal atomic layer deposition of Rh on itself. The slab was cut from the crystal at rev-vdW-DF2's lattice (a = 3.811 Å), and is 7.6 Å thick, with its lowest 60% of atoms held. In rev-vdW-DF2 its surface energy is 14% above that of the lowest face that was tried, (111). In rev-vdW-DF2's tests of this slab with Cl, CO and an adatom, a finer k-mesh than the energies' moved an energy of adsorption by up to 0.01 eV (0.6%), a wider cell (where the site was the same) by 0.007 eV (0.4%), and more held layers by 0.02 eV (1.1%), where the percentages are of those energies' mean size.", "method": "Plane-wave PAW DFT. rev-vdW-DF2 made the structures and vibrations, from starts that learned potentials proposed, and r²SCAN+rVV10, optB88-vdW and RPBE are single points on those structures. optB88-vdW is close kin to rev-vdW-DF2, so their agreement shows little, and RPBE has no dispersion, so it binds large fragments too weakly. A star marks what is adsorbed. Each fragment is alone in its cell on a clean face, where a film that grows is crowded and rough. Energies are electronic, with no zero-point energy unless they say so. The slab is Rh125, with its lowest 75 atoms held, in a cell of 1.82 nm² by 25 Å, with a dipole correction. Its k-mesh is 2×2 shifted for structures and 3×3 shifted for energies, which are extrapolated from a Gaussian smearing of 0.2 eV. Each energy had a search for lower electronic states. rev-vdW-DF2's also tested for a magnet, and the other methods have spin only where it found one. Free molecules and solids were relaxed in rev-vdW-DF2 too, in cells and meshes of their own, and each method has one cutoff for them and the slab. Atoms count as bonded within 1.22 times the sum of their covalent radii plus 0.1 Å, and hollows of different stacking aren't told apart. Wavenumbers are with the slab held still, so by the reduced mass the stretch of a bond to one of its atoms is too low, by up to about half where that atom is much the lighter.", "search": "The learned potential PET-MAD relaxed 112 starts, which were made by docking it at random sites. It then tried 96 changes to the lowest. Another learned potential relaxed 144 more starts. DFT relaxed 5 of the proposed structures. Its state came from none of those searches' starts, but from a second search or a saddle's descent.", "known_errors": ["Against 9 binding energies of H, O and small molecules on Ru, Rh and Ir, derived from measurements, the mean absolute error was 0.33 eV (29% of the mean size) in rev-vdW-DF2, 0.49 (43%) in r²SCAN+rVV10, 0.33 (29%) in optB88-vdW and 0.29 (25%) in RPBE. In rev-vdW-DF2, all of them were too strong. RPBE's error is mostly that of NH₃ and two alkanes, which it binds too weakly or not at all. In rev-vdW-DF2, 7 differences between them of over 0.2 eV (0.61 on average) were 25% off, and 100% had the right sign. So rev-vdW-DF2 missed our pass mark (0.2 eV and 25%, with differences under 50% off and 85% right in sign). Trends between faces are barely tested. No measured case had a halogen, a precursor or a large ligand, or was on Mo or a compound.", "In all 26 whole reactions that were checked against tabulated enthalpies (of metal halides, carbonyls and RuO₄), all four methods put the way from the gaseous precursor to the film too far uphill, by a mean 1.6 to 1.9 eV a molecule (47% to 57% of the mean size). Their spread doesn't show this error, and how it's shared among the steps is unknown.", "A random 75 early fragments were searched again, about three times as hard and from another seed. In rev-vdW-DF2 that found a state over 0.1 eV lower (3% of a mean formation energy) in 6 of them, by at most 0.8 eV. The larger ones among them had had about 50 to 65 starts on PET-MAD, where later ones have 112."], "first_starts_that_became_something_else_on_PET-MAD": {"Rh(cyclo[C(CH2)CHCHCHCH])(cyclo[CCHCH2CH2CHCH])* + H*": 8, "Rh(chd)* + cyclo[C(CH2)CHCHCHCH]*": 5, "Rh(cyclo[C(CH2)CCHCHCH])(chd)* + H*": 4, "Rh(cyclo[C(CH2)CHCHCHCH])* + chd*": 1, "others": 5}, "formation_energy_eV": {"reaction": "Rh(solid) + 12 CH4(g) → Rh(cyclo[C(CH2)CHCHCHCH])(chd)* + 17 H2(g)", "rev-vdW-DF2": 8.72, "r²SCAN+rVV10": 9.65, "optB88-vdW": 8.8, "RPBE": 13.27, "range": "4.55 eV, 45% of their mean size (0.93 eV without RPBE)", "signs": "agree"}, "in_rev-vdW-DF2": {"bonded": "Rh to 4 Rh; C to 1 Rh (×7)", "bonds_to_the_slab_Å": {"Rh1–Rh(s)": [2.51, 2.57, 2.64, 2.68], "C5–Rh(s)": [2.21], "C6–Rh(s)": [2.14], "C8–Rh(s)": [2.25], "C10–Rh(s)": [2.19], "C12–Rh(s)": [2.12], "C16–Rh(s)": [2.15], "C18–Rh(s)": [2.13]}, "own_bonds_Å": {"Rh1–C2": 2.08, "C2–C5": 1.47, "C5–C6": 1.49, "C6–C8": 1.46, "C8–C10": 1.44, "C5–C12": 1.49, "C10–C12": 1.47, "Rh1–C14": 2.19, "C14–C16": 1.46, "C16–C18": 1.48, "C18–C20": 1.52, "C20–C23": 1.53, "Rh1–C26": 2.19, "C14–C26": 1.42, "C23–C26": 1.51}, "bader_charge_e": -0.23, "bader_charges_e": {"Rh1": 0.2, "C2": -0.1, "C5": -0.06, "C6": -0.09, "C8": -0.09, "C10": -0.09, "C12": -0.09, "C14": -0.09, "C16": -0.09, "C18": -0.1, "C20": 0.05, "C23": 0.03, "C26": -0.08}, "work_function_eV": {"clean": 5.37, "with_it": 4.41}, "d_band_centre_of_the_bonded_atoms_when_clean_eV": -1.69, "largest_move_of_a_slab_atom_Å": 0.17, "wavenumbers_cm-1": "54 77 84 107 113 117 139 151 169 195 240 303 314 322 335 373 404 406 483 497 514 538 580 599 615 649 688 747 760 770 781 785 802 830 863 867 876 888 897 916 945 955 964 969 1004 1010 1029 1045 1081 1111 1137 1145 1184 1190 1224 1248 1264 1299 1299 1307 1314 1340 1344 1386 1386 1406 1426 2729 2734 2853 2873 2916 2957 2974 3001 3013 3020 3023 3047 3080 3097", "poses_and_their_eV_above_it_on_the_structures_mesh": [["Rh to 4 Rh; C to 1 Rh (×7)", 0.0], ["Rh to 4 Rh; C to 1 Rh (×8)", 0.09], ["Rh to 4 Rh; C to 1 Rh (×8)", 0.13], ["Rh to 4 Rh; C to 1 Rh (×6); C to 2 Rh", 0.37]], "structure_Å": "Rh1 0.00 0.00 1.78; C2 1.26 1.12 2.99; H3 0.52 1.63 3.63; H4 1.89 0.42 3.55; C5 2.03 2.04 2.14; C6 1.71 3.49 2.06; H7 0.84 3.87 2.59; C8 2.99 4.21 2.11; H9 3.07 5.23 2.47; C10 4.07 3.26 2.11; H11 5.07 3.46 2.50; C12 3.51 1.90 2.04; H13 3.99 1.08 2.59; C14 -1.57 -1.08 2.85; H15 -2.15 -0.24 3.25; C16 -2.29 -2.04 2.02; H17 -3.39 -1.85 1.99; C18 -1.94 -3.47 2.08; H19 -2.83 -4.11 2.19; C20 -0.86 -3.84 3.08; H21 -1.35 -3.93 4.07; H22 -0.43 -4.83 2.86; C23 0.26 -2.79 3.19; H24 0.85 -2.83 2.25; H25 0.96 -3.05 3.99; C26 -0.31 -1.41 3.42; H27 -0.01 -0.89 4.34; Rh(s) -1.55 -1.40 0.10; Rh(s) -1.45 1.37 0.06; Rh(s) 1.24 -1.31 0.04; Rh(s) 1.32 1.45 0.12; Rh(s) 1.26 4.08 0.05; Rh(s) 3.98 4.11 0.09; Rh(s) 3.96 1.40 0.03; Rh(s) -1.48 -4.01 0.06"}, "doubts": ["Some of these results are doubtful; see the notes after them."], "notes_on_the_results": {"doubts": ["It has a ring that lies on the slab, and holds its Rh by only one carbon, so it's well on the way to splitting.", "In DFT 1 of its 5 starts didn't stay whole, and the lowest of those became Rh(cyclo[C(CH2)CHCHCHCH])* + chd*, so this minimum may be a high and short-lived one, whose energy is no guide to how strongly the face binds it."]}, "run_times": ["a search for a fragment's poses with the learned potential PET-MAD (152 atoms): 1,810 s on 16 vCPUs (AMD EPYC).", "relaxations with a learned potential, and not DFT (152 atoms): 22 s on one shared H100.", "rev-vdW-DF2 relaxation of a slab, 6 runs (125 to 152 atoms): 209 to 2,001 s each on 16 vCPUs (AMD EPYC, Intel Xeon).", "a run of the DFT code that needed more memory, 3 runs (125 to 152 atoms): 295 to 912 s each on 16 vCPUs (AMD EPYC, Intel Xeon).", "rev-vdW-DF2 single point on a slab, with a search for lower electronic states, 3 runs (125 to 152 atoms): 401 to 1,073 s each on 32 vCPUs (AMD EPYC, Intel Xeon).", "r²SCAN+rVV10 single point on a slab, with a search for lower electronic states, 2 runs (125 to 152 atoms): 423 to 561 s each on 16 vCPUs (AMD EPYC, Intel Xeon).", "optB88-vdW single point on a slab, with a search for lower electronic states, 2 runs (125 to 152 atoms): 151 to 181 s each on 16 vCPUs (AMD EPYC).", "RPBE single point on a slab, with a search for lower electronic states, 2 runs (125 to 152 atoms): 190 to 285 s each on 16 vCPUs (Intel Xeon).", "rev-vdW-DF2 single point on a slab, with a search for lower electronic states (125 atoms): 210 s on 16 vCPUs (Intel Xeon).", "rev-vdW-DF2 force constants of an adsorbate by finite differences in the DFT code, 5 runs (152 atoms): 1,353 to 4,280 s each on 16 vCPUs (AMD EPYC, Intel Xeon)."]}